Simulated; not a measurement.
{"formula": "Na2Be4(B2O5)(BO3)2", "space_group": "P1", "property": "a calculation that gave no result", "of": "relaxed structure and ground state", "method": {"name": "r²SCAN", "program": "ABINIT 10.8.3", "in_general": "The crystal is relaxed with density functional theory in ABINIT, a plane-wave PAW code, using r²SCAN, a meta-GGA functional, with spin. DFT starts from a learned potential's guess (PET-MAD or PET-OMat) where that lies near the starting structure, and from the starting structure too where the guess goes far. A few collinear magnetic orders are tried wherever a moment survives, and the relaxation keeps the starting symmetry unless such an order lowers it. All this is at 0 K, for perfectly ordered crystals, without zero-point energy, spin–orbit coupling, a Hubbard U or long-range dispersion forces. ABINIT's PAW files are the JTH set, which was made with PBE."}, "notes": ["Its times may leave out other runs that it had begun."], "structure": {"relaxed_in": null, "starting_structure": "a measured one from the Crystallography Open Database", "before_relaxation": {"space_group": "P1", "cell": {"a": 8.844, "b": 12.735, "c": 15.25, "alpha": 89.93, "beta": 89.99, "gamma": 69.72}, "sites": [["Na", "1a", 0, 0, 0], ["Na", "1a", 0.0025, 0.5098, 0.6592], ["Na", "1a", 0.0174, 0.4469, 0.1992], ["Na", "1a", 0.0224, 0.9625, 0.5289], ["Na", "1a", 0.1113, 0.5504, 0.8976], ["Na", "1a", 0.1203, 0.9934, 0.7582], ["Na", "1a", 0.124, 0.4772, 0.4324], ["Na", "1a", 0.1764, 0.9208, 0.2933], ["Na", "1a", 0.472, 0.0388, 0.7917], ["Na", "1a", 0.5167, 0.4963, 0.934], ["Na", "1a", 0.5195, 0.9737, 0.256], ["Na", "1a", 0.5231, 0.4264, 0.3996], ["Na", "1a", 0.6191, 0.0129, 0.0351], ["Na", "1a", 0.6266, 0.5157, 0.694], ["Na", "1a", 0.6404, 0.9753, 0.5073], ["Na", "1a", 0.6527, 0.4481, 0.1559], ["Be", "1a", 0.0294, 0.8028, 0.8827], ["Be", "1a", 0.0321, 0.2748, 0.0568], ["Be", "1a", 0.0405, 0.2827, 0.5473], ["Be", "1a", 0.0571, 0.751, 0.3886], ["Be", "1a", 0.0942, 0.1981, 0.8851], ["Be", "1a", 0.1, 0.6957, 0.051], ["Be", "1a", 0.1042, 0.1602, 0.3929], ["Be", "1a", 0.1083, 0.6684, 0.5578], ["Be", "1a", 0.2859, 0.3081, 0.802], ["Be", "1a", 0.2971, 0.7875, 0.6321], ["Be", "1a", 0.3056, 0.2641, 0.3047], ["Be", "1a", 0.3092, 0.7814, 0.1414], ["Be", "1a", 0.3294, 0.1906, 0.6412], ["Be", "1a", 0.3289, 0.7095, 0.8042], ["Be", "1a", 0.3299, 0.1873, 0.1324], ["Be", "1a", 0.3536, 0.662, 0.2982], ["Be", "1a", 0.5298, 0.2902, 0.0581], ["Be", "1a", 0.5354, 0.7984, 0.8928], ["Be", "1a", 0.5425, 0.2648, 0.5514], ["Be", "1a", 0.5459, 0.7662, 0.3854], ["Be", "1a", 0.5873, 0.201, 0.8906], ["Be", "1a", 0.6022, 0.6788, 0.0479], ["Be", "1a", 0.6065, 0.6871, 0.557], ["Be", "1a", 0.6148, 0.1574, 0.3841], ["Be", "1a", 0.7879, 0.3041, 0.8077], ["Be", "1a", 0.8017, 0.7743, 0.1429], ["Be", "1a", 0.8032, 0.7953, 0.6339], ["Be", "1a", 0.8116, 0.2641, 0.302], ["Be", "1a", 0.8241, 0.706, 0.8007], ["Be", "1a", 0.8313, 0.1758, 0.1346], ["Be", "1a", 0.8325, 0.1986, 0.643], ["Be", "1a", 0.8495, 0.6652, 0.3087], ["B", "1a", 0.0581, 0.2491, 0.7201], ["B", "1a", 0.0668, 0.736, 0.7201], ["B", "1a", 0.0751, 0.2052, 0.2217], ["B", "1a", 0.0776, 0.719, 0.2201], ["B", "1a", 0.2983, 0.2576, 0.9704], ["B", "1a", 0.3018, 0.4925, 0.0885], ["B", "1a", 0.3069, 0.7564, 0.9718], ["B", "1a", 0.3118, 0.9954, 0.9335], ["B", "1a", 0.3141, 0.4692, 0.2566], ["B", "1a", 0.3169, 0.982, 0.1032], ["B", "1a", 0.3259, 0.9886, 0.6025], ["B", "1a", 0.3265, 0.2142, 0.4708], ["B", "1a", 0.3291, 0.7163, 0.4704], ["B", "1a", 0.3363, 0.9676, 0.4331], ["B", "1a", 0.3386, 0.4991, 0.7599], ["B", "1a", 0.3451, 0.4696, 0.5889], ["B", "1a", 0.56, 0.7553, 0.7199], ["B", "1a", 0.5625, 0.241, 0.722], ["B", "1a", 0.5708, 0.2164, 0.22], ["B", "1a", 0.585, 0.7037, 0.2192], ["B", "1a", 0.7959, 0.003, 0.8471], ["B", "1a", 0.8056, 0.2468, 0.9714], ["B", "1a", 0.8122, 0.749, 0.9709], ["B", "1a", 0.8126, 0.482, 0.5125], ["B", "1a", 0.8151, 0.2298, 0.4704], ["B", "1a", 0.8161, 0.9964, 0.678], ["B", "1a", 0.8167, 0.4661, 0.3471], ["B", "1a", 0.8209, 0.7303, 0.4698], ["B", "1a", 0.83, 0.973, 0.179], ["B", "1a", 0.8353, 0.499, 0.8435], ["B", "1a", 0.8389, 0.4804, 0.0116], ["B", "1a", 0.8614, 0.9582, 0.3486], ["O", "1a", 0, 0.7215, 0.1423], ["O", "1a", 0.0072, 0.1879, 0.2985], ["O", "1a", 0.0105, 0.701, 0.2976], ["O", "1a", 0.1843, 0.0297, 0.4107], ["O", "1a", 0.1979, 0.5389, 0.5634], ["O", "1a", 0.2043, 0.2634, 0.7195], ["O", "1a", 0.2068, 0.5687, 0.0318], ["O", "1a", 0.2081, 0.7584, 0.719], ["O", "1a", 0.2094, 0.0693, 0.8768], ["O", "1a", 0.2144, 0.2308, 0.2205], ["O", "1a", 0.2153, 0.273, 0.893], ["O", "1a", 0.2244, 0.2505, 0.0481], ["O", "1a", 0.2242, 0.735, 0.2226], ["O", "1a", 0.2254, 0.768, 0.8933], ["O", "1a", 0.2256, 0.7662, 0.0497], ["O", "1a", 0.2391, 0.735, 0.5465], ["O", "1a", 0.2398, 0.2351, 0.5467], ["O", "1a", 0.2416, 0.4859, 0.1728], ["O", "1a", 0.2447, 0.2201, 0.3927], ["O", "1a", 0.2468, 0.9201, 0.6258], ["O", "1a", 0.2545, 0.4376, 0.7924], ["O", "1a", 0.2555, 0.9848, 0.0178], ["O", "1a", 0.2571, 0.7049, 0.3931], ["O", "1a", 0.285, 0.3937, 0.311], ["O", "1a", 0.2996, 0.9064, 0.1613], ["O", "1a", 0.3532, 0.0625, 0.658], ["O", "1a", 0.3751, 0.5769, 0.8082], ["O", "1a", 0.3909, 0.0552, 0.1254], ["O", "1a", 0.3922, 0.9803, 0.5174], ["O", "1a", 0.4007, 0.4792, 0.6742], ["O", "1a", 0.4037, 0.5311, 0.2819], ["O", "1a", 0.4402, 0.8964, 0.3763], ["O", "1a", 0.4438, 0.3934, 0.5339], ["O", "1a", 0.452, 0.4222, 0.0659], ["O", "1a", 0.46, 0.2443, 0.972], ["O", "1a", 0.4625, 0.9301, 0.9092], ["O", "1a", 0.4704, 0.7326, 0.9692], ["O", "1a", 0.4804, 0.7574, 0.7976], ["O", "1a", 0.4844, 0.235, 0.7996], ["O", "1a", 0.4855, 0.713, 0.4713], ["O", "1a", 0.4882, 0.2256, 0.1429], ["O", "1a", 0.4914, 0.1917, 0.4707], ["O", "1a", 0.4961, 0.2211, 0.645], ["O", "1a", 0.4957, 0.7302, 0.6441], ["O", "1a", 0.5042, 0.1928, 0.2956], ["O", "1a", 0.5056, 0.7025, 0.1416], ["O", "1a", 0.51, 0.7018, 0.2974], ["O", "1a", 0.6881, 0.5491, 0.0326], ["O", "1a", 0.69, 0.071, 0.9044], ["O", "1a", 0.7025, 0.2645, 0.7218], ["O", "1a", 0.7059, 0.7716, 0.7191], ["O", "1a", 0.7174, 0.2304, 0.22], ["O", "1a", 0.7169, 0.267, 0.8955], ["O", "1a", 0.72, 0.0286, 0.382], ["O", "1a", 0.722, 0.5607, 0.5693], ["O", "1a", 0.7288, 0.2491, 0.05], ["O", "1a", 0.7309, 0.7604, 0.5451], ["O", "1a", 0.7321, 0.2351, 0.3921], ["O", "1a", 0.7324, 0.755, 0.8931], ["O", "1a", 0.7364, 0.2334, 0.5482], ["O", "1a", 0.7355, 0.7455, 0.0484], ["O", "1a", 0.7384, 0.7074, 0.2192], ["O", "1a", 0.7413, 0.0055, 0.7604], ["O", "1a", 0.7425, 0.7351, 0.3914], ["O", "1a", 0.745, 0.9058, 0.1601], ["O", "1a", 0.7489, 0.4701, 0.4306], ["O", "1a", 0.753, 0.4337, 0.8154], ["O", "1a", 0.7941, 0.3926, 0.2882], ["O", "1a", 0.806, 0.9188, 0.6212], ["O", "1a", 0.8453, 0.0487, 0.1197], ["O", "1a", 0.8631, 0.5754, 0.7892], ["O", "1a", 0.8957, 0.0671, 0.6572], ["O", "1a", 0.9011, 0.4884, 0.9285], ["O", "1a", 0.9014, 0.5335, 0.3259], ["O", "1a", 0.903, 0.9671, 0.2608], ["O", "1a", 0.9279, 0.4038, 0.0701], ["O", "1a", 0.9465, 0.9344, 0.8699], ["O", "1a", 0.9655, 0.4145, 0.534], ["O", "1a", 0.9684, 0.7486, 0.9699], ["O", "1a", 0.9691, 0.2234, 0.9701], ["O", "1a", 0.9747, 0.2181, 0.4702], ["O", "1a", 0.9746, 0.883, 0.3982], ["O", "1a", 0.9812, 0.247, 0.6426], ["O", "1a", 0.9853, 0.236, 0.7972], ["O", "1a", 0.9874, 0.6957, 0.471], ["O", "1a", 0.9923, 0.7348, 0.799], ["O", "1a", 0.9978, 0.714, 0.645], ["O", "1a", 0.9995, 0.2037, 0.1427]]}}, "notes_on_the_results": {"notes": ["The electrons did not reach self-consistency."]}, "run_times": {"this_calculation": ["The learned potential PET-MAD, first guess at the structure, which DFT may not use (168 atoms): 5.6 min on 4 vCPUs (AMD EPYC).", "ABINIT, r²SCAN single point, with its SCF unconverged, 3 runs (168 atoms, 4 k-points, spin-polarised, light settings): 5.8 to 7.3 h each on 32 vCPUs, summing to 20 h.", "ABINIT, check of an input that wasn't run, unfinished, 2 runs: 2 s each on 16 vCPUs (AMD EPYC).", "ABINIT, r²SCAN single point (168 atoms, 4 k-points, spin-polarised, light settings): 2.2 h on 16 vCPUs (AMD EPYC).", "The learned potential PET-OMat, finite-difference Hessian to precondition DFT's relaxation (168 atoms): 4.9 min on 4 vCPUs (Intel Xeon).", "ABINIT, r²SCAN relaxation, unfinished (168 atoms, 4 k-points): 8.0 h on 16 vCPUs (AMD EPYC).", "Together these used 796 vCPU-hours."]}}